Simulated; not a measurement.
{"formula": "La6Ni2Ru", "space_group": "P2_1/c", "property": "relaxed structure and formation energy", "method": {"name": "r²SCAN", "program": "dft", "known_error": "On alloys and other crystals with few anions or none in our tests, it missed measured formation enthalpies by 0.05 eV per atom and volumes by 1.5% on average. Its competing phases and elements may have used any of our builds. Put on one zero, their energies agreed within 0.13 meV per atom in nine of ten, but about one magnetic run in fifty ended in another state."}, "notes": ["A learned potential took the relaxation's first steps, and DFT finished it. No distortion of lower symmetry was looked for, except any that an order of spins or orbitals brings, so the crystal may be unstable against one.", "The hull is built from a list of measured and predicted phases of these elements, in the same method. Most of those were relaxed by a learned potential and then loosely by DFT, which in a few left the potential's cell as it was.", "In our tests the cohesive energies of 22 transition metals missed by 0.4 eV per atom on average, and a compound carries its elements' errors in proportion.", "The states at the Fermi level are averaged over about 0.1 eV.", "A label such as La1 counts that element's sites, in the structure's order.", "The formation energy is relative to double hcp La, ferromagnetic fcc Ni and hcp Ru.", "Our list of phases has no other structure of this formula, so none was compared."], "structure": {"cell": {"a": 6.842, "b": 7.335, "c": 12.278, "beta": 119.82}, "sites": [["La", "4e", 0.0822, 0.0688, 0.2458], ["La", "4e", 0.2647, 0.6819, 0.0863], ["La", "4e", 0.3967, 0.1817, 0.0715], ["Ni", "4e", 0.3294, 0.1055, 0.7827], ["Ru", "2a", 0, 0, 0]], "relaxed_in": "r²SCAN", "before_relaxation": {"source": "a calculated one from the Alexandria database", "space_group": "P2_1/c", "cell": {"a": 6.808, "b": 7.414, "c": 12.213, "beta": 119.87}, "sites": [["La", "4e", 0.0847, 0.0599, 0.2483], ["La", "4e", 0.2575, 0.6797, 0.083], ["La", "4e", 0.3997, 0.1825, 0.0713], ["Ni", "4e", 0.3302, 0.1104, 0.7785], ["Ru", "2a", 0, 0, 0]]}}, "values": {"formation_energy_eV_per_atom": -0.202, "energy_above_hull_meV_per_atom": 51, "cohesive_energy_eV_per_atom": 4.56, "band_gap_eV": 0.0, "states_at_fermi_level_per_eV_per_atom": 0.96, "unenhanced_sommerfeld_coefficient_mJ_per_K2_per_mol_of_atoms": 2.27, "density_g_per_cm3": 6.54, "volume_Å3_per_atom": 29.7, "magnetic_order": "none", "dimensions_of_bonding": 3, "is_polar": false, "nearest_neighbours_Å": {"La–Ru": 2.75, "La–Ni": 2.8}, "neighbours": {"La1": "1 Ru at 2.83 Å, 2 Ni at 2.83 and 2.95 Å and 12 La at 3.80 to 4.22 Å", "La2": "1 Ru at 2.82 Å, 2 Ni at 2.88 and 3.06 Å and 11 La at 3.65 to 4.15 Å", "La3": "1 Ru at 2.75 Å, 3 Ni (1 at 2.80, 1 at 3.25 and 1 at 3.39 Å) and 7 La at 3.65 to 3.93 Å", "Ni": "7 La at 2.80 to 3.39 Å", "Ru": "6 La (2 at 2.75, 2 at 2.82 and 2 at 2.83 Å) [octahedron, angles 86 to 94°]"}, "lowest_mixture_of_other_formulas": [{"formula": "La4Ru", "space_group": "I4_1/amd", "share_of_atoms": 0.556, "formation_energy_eV_per_atom": -0.244, "structure_is_from": "Alexandria"}, {"formula": "LaNi", "space_group": "Cmcm", "share_of_atoms": 0.444, "formation_energy_eV_per_atom": -0.264, "structure_is_from": "the Materials Project"}], "energy_above_that_mixture_meV_per_atom": 51}, "notes_on_the_results": {"notes": ["No lower state came from starting with parallel or opposed spins."]}, "run_times": {"relaxation_and_ground_state": ["The learned potential PET-OMat, first guess at the structure, which DFT may not use (18 atoms): 9 s on 4 vCPUs (AMD EPYC).", "r²SCAN single point (18 atoms, 24 k-points, spin-polarised): 4.2 min on 4 vCPUs (Intel Xeon).", "r²SCAN single point, 21 runs (18 atoms): from 17 s to 2.1 min (both of those: 60 k-points, spin-polarised, light settings) on 16 vCPUs, summing to 15 min.", "r²SCAN relaxation (18 atoms, 80 k-points, 6 steps): 37 s on 16 vCPUs (AMD EPYC).", "r²SCAN single point with band energies (18 atoms, 90 k-points, bands at 159 k-points): 61 s on 16 vCPUs (Intel Xeon).", "Together these used 4.7 vCPU-hours."]}}